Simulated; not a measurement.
{"formula": "RuSbTe", "space_group": "Pmn2_1", "property": "optical response and colour of a metal", "method": {"name": "r²SCAN", "program": "dft", "known_error": "In our tests on 21 metals, its reflectance near 633 nm missed the measured one by 4 percentage points in the median, but by 19 to 28 in copper, TiN and AuAl₂, and in an earlier test by 38 in VN."}, "notes": ["The spectrum is that of independent particles, without local fields or spin–orbit coupling. The free electrons' damping isn't calculated, but taken as 0.1 eV. The transitions between bands are smeared by 0.1 eV, and their lifetimes, which would smooth peaks and dips, are left out.", "A reflectance is a flat surface's at normal incidence, and the colour is that of its mirror reflection in daylight. They and ε are means over polarisations. The film is free-standing and has that mean ε, and the sunlight is AM1.5G. The sphere is far smaller than the wavelength, and a value for a range is a mean over photon energy.", "The lowest plasmon is taken as the first energy at which ε₁ rises through zero with an ε₂ under 2, or under 5 if that zero is sharp. The strongest peak of energy loss can lie far higher. Over 8 eV ε₁ often grazes zero, so the plasmon can be many eV wide, and another zero could have counted. Its energy hasn't been tested against measurement."], "caution": "The crystal's structure or ground state is in some doubt; see the notes after the results.", "values": {"unscreened_plasma_energy_of_free_electrons_eV": 2.82, "least_unscreened_plasma_energy_over_polarisations_eV": 2.32, "polarisation_of_plasmon_and_onset": "along a", "lowest_plasmon_eV": 19.16, "interband_onset_eV": null, "reflectance_percent": {"450 nm": 49, "550 nm": 44, "633 nm": 42, "650 nm": 41}, "permittivity_at_633_nm": {"ε1": 16, "ε2": 11}, "interband_ε2": {"0.5 eV": 4.1, "0.75 eV": 3.7, "1 eV": 7.2, "1.25 eV": 8.5, "1.5 eV": 10, "2 eV": 11, "3 eV": 21, "5 eV": 12}, "colour_CIELAB": {"L*": 72, "a*": -1, "b*": -5, "C*": 5}, "sunlight_absorbed_by_an_opaque_piece_percent": 57, "daylight_through_a_10_nm_film_percent": 27, "width_of_hyperbolic_range_eV": 0.0, "absorption_of_a_small_sphere_in_water_um2_per_um3": {"400 to 700 nm": 6.5, "700 to 1350 nm": 3.0}, "mean_interband_ε2_from_800_to_2500_nm": 6.7}, "structure": {"cell": {"a": 3.676, "b": 5.626, "c": 6.557}, "sites": [["Ru", "2a", 0, 0.2448, 0], ["Sb", "2a", 0, 0.4564, 0.3541], ["Te", "2a", 0, 0.0531, 0.6325]], "relaxed_in": "r²SCAN", "starting_structure": "a calculated one from the Open Quantum Materials Database"}, "ground_state": {"method": "r²SCAN", "program": "dft", "energy_above_hull_meV_per_atom": 94, "magnetic_order": "none"}, "notes_on_the_results": {"notes": ["The free electrons' plasma energy is 2.82 eV (3.2 along a, 2.3 along b and 2.9 along c). The plasmon is given for light polarised along a, where the crystal conducts best. That polarisation's ε₁ first rises through zero at 0.66 eV, but with an ε₂ of 5.0 that is too damped to count as a plasmon. With such a loss a zero counts only if its width is under a fifth of its energy, and this one's width is 0.13 eV, which depends on the assumed damping. The lowest zero that is sharp, or has little loss, is the plasmon at 19.16 eV.", "Up to 8 eV, the mean ε₂ of the transitions between bands has a local peak of 22 at 3.5 eV. For light polarised along a, the ε₂ of the transitions between bands is already over 1 at 0.3 eV, the lowest energy that is looked at, so no onset is given. A clear window, in which it stays under 1 just above the plasmon, is looked for only where the plasmon lies under 5 eV.", "At 633 nm, depending on the polarisation, it reflects 45% along a, 41% along b and 39% along c, a contrast of 6 points.", "Between 0.5 and 5 eV, a small sphere of it in water absorbs with its most prominent peak at 0.61 eV, where its cross-section for each volume is 8.5 μm² per μm³ and ε is −4.5 + 5.6i for the polarisation that absorbs most. By 5 eV that cross-section has risen further, to 45. The sphere's plasmon needs ε₁ near −3.5 and a small ε₂.", "From 3.79 eV to 4.18 eV, ε₁ is negative for one polarisation and positive for another, and that is the widest of several such stretches. But to count as hyperbolic it has to be larger in size than ε₂ in both, and no such range is 0.05 eV wide. Within that stretch it comes nearest at 4.07 eV, where ε is −2.4 + 16i along a, 3.6 + 23i along b and 0.81 + 24i along c.", "The remaining notes are on the crystal's structure and ground state.", "The crystal lies 94 meV per atom above another structure of this formula, one from our own calculations in space group P2_1/c.", "Another structure of this formula, one from the Materials Project in space group P2_1/c, lies 76 meV per atom below the crystal."]}, "run_times": {"this_property": ["r²SCAN single point with independent-particle optics (6 atoms, 432 k-points, 216-point k-mesh for the optics, 97 bands, k·p interpolation between the k-points): 82 s on 4 vCPUs (Intel Xeon)."]}}